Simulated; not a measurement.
{"formula": "K2PaIrO6", "space_group": "Fm-3m", "property": "magnetic ordering temperature, exchange couplings and magnons", "method": {"name": "r²SCAN linear response, with a classical Monte Carlo", "program": "The DFT code and UppASD 6.0.2"}, "notes": ["These values belong to the calculated collinear order, which may well not be the real one, and another order would have others.", "The spins are turned slightly, with all the electrons free to relax, and the energy is mapped on E = −Σ J e·e over pairs of unit vectors, so a positive J favours parallel spins.", "The model leaves out anisotropy, which can hold a collinear order against a small gain.", "The Curie–Weiss temperature is much rougher than an ordering temperature, and can have the wrong sign where couplings compete.", "A coupling's neighbours are the number of such pairs that an atom of its first site has, on average.", "The values leave out spin–orbit coupling.", "The remaining notes are on the crystal's structure and ground state.", "Few compounds of Pa have been made, so a missing competing phase is likelier than usual.", "Without a U, r²SCAN can turn an insulating oxide or halide with moments into a metal.", "The magnetic orders were compared without spin–orbit coupling, which is strong on Ir, and can change which is lowest.", "r²SCAN can give a metal moments that are too large, or that the real one lacks, and can choose the wrong order."], "caution": "Some of these results are doubtful; see the notes after them.", "values": {"neel_temperature_K": null, "mean_field_temperature_K": null, "curie_weiss_temperature_K": 74, "model_keeps_the_order": false, "magnon_bandwidth_meV": null, "mean_spins_with_what_they_induce_μB": {"Ir": 1.78}, "chief_couplings": [{"pair": "Ir–Ir", "distance_Å": 5.83, "neighbours": 6, "spins": "parallel", "J_meV": 6.48}, {"pair": "Ir–Ir", "distance_Å": 5.83, "neighbours": 6, "spins": "opposed", "J_meV": 2.28}, {"pair": "Ir–Ir", "distance_Å": 8.25, "neighbours": 6, "spins": "opposed", "J_meV": -2.36}, {"pair": "Ir–Ir", "distance_Å": 11.66, "neighbours": 6, "spins": "parallel", "J_meV": -3.08}, {"pair": "Ir–Ir", "distance_Å": 11.66, "neighbours": 6, "spins": "parallel", "J_meV": -0.16}, {"pair": "Ir–Ir", "distance_Å": 13.04, "neighbours": 12, "spins": "opposed", "J_meV": -0.86}, {"pair": "Ir–Ir", "distance_Å": 13.04, "neighbours": 12, "spins": "parallel", "J_meV": 0.38}, {"pair": "Ir–Ir", "distance_Å": 17.49, "neighbours": 6, "spins": "parallel", "J_meV": 0.96}, {"pair": "Ir–Ir", "distance_Å": 17.49, "neighbours": 30, "spins": "60% opposed", "J_meV": 0.0}]}, "structure": {"cell": {"a": 8.245}, "sites": [["K", "8c", 0.25, 0.25, 0.25], ["Pa", "4a", 0, 0, 0], ["Ir", "4b", 0.5, 0.5, 0.5], ["O", "24e", 0.2624, 0, 0]], "relaxed_in": "r²SCAN", "starting_structure": "a calculated one from the Alexandria database"}, "ground_state": {"method": "r²SCAN", "program": "dft", "energy_above_hull_meV_per_atom": 14, "magnetic_order": "antiferromagnetic"}, "notes_on_the_results": {"notes": ["With all its spins parallel, the crystal lies 8.6 meV per spin above this order in r²SCAN, which is far more than in the model. So its spins don't follow the model, and none of these values can be relied on.", "An oxide or a halide without a gap is often a false metal, whose couplings can be far from the real crystal's.", "In this calculation it is a metal. The moment on O (0.11 μB) counts as induced, and not as a spin. Induced moments are by Hirshfeld's partitioning.", "All of one atom's couplings add up to: Ir +34.9 meV. In such a sum each counts as positive where it favours this order. The model fades them out between 12 and 24 Å, and each sum is of the faded ones, though the chief couplings are given whole. Pairs that the crystal's symmetry relates have different couplings in this order, which no Heisenberg model on a rigid lattice would give. The couplings are therefore averaged for all but the magnons, and then add up to: Ir −7.80 meV. In the model, parallel spins lie 13 meV per spin below this order, with the structure held.", "Cooled in UppASD, the model ends in another collinear order, 20 meV per spin below this order. In that state the Ir–Ir pairs at 5.83 Å that are opposed in this order have a mean cosine of 0.00, and the Ir–Ir pairs at 11.66 Å that are parallel in this order have a mean cosine of 0.00.", "In a classical Monte Carlo (UppASD) the cooled state orders at 63 K, against 121 K in mean field. Since that state isn't the collinear order that was calculated, neither of its temperatures is given as a value. Couplings from small turns may not hold so far from the calculated order, so they suggest only that turning some spins would lower it. In one direction its order has next to no stiffness, since its layers or chains are hardly coupled or since couplings cancel, and a lone layer or chain of such spins never quite orders. So the Monte Carlo's figure is only an estimate: the temperature at which the order spreads across the finite sample that was simulated, or across one of its layers. Whether and where the real crystal orders would depend on its anisotropy and on quantum fluctuations, which are left out.", "The response is on a k-mesh of 392 points, with a smearing of 0.1 eV.", "A metal's distant couplings converge slowly. In our test on 142 metals of up to 16 atoms, by the force theorem, a k-mesh 1.5 times as fine, with the couplings faded out by 36 Å, changed the mean-field temperature by a median 1%. It changed those stiffnesses and magnon speeds that we would give as values by a median 3%, and one in ten by over 14%, and it reversed the order's stability against small turns in 9 of the metals.", "The remaining notes are on the crystal's structure and ground state.", "The Ir ions lie on a symmetry axis and, by a rough count from the net moment, may have their d level partly filled. Uniform strains that split it led to no clearly lower state, but no run started from a Jahn–Teller distortion that alternates from ion to ion. So r²SCAN could have missed a gap that needs such a distortion, or an order of the orbitals or charges."]}, "run_times": {"this_property": ["r²SCAN single point with exchange couplings (20 atoms, 392 k-points, spin-polarised): 13 min on 8 vCPUs (Intel Xeon).", "UppASD, classical Heisenberg Monte Carlo temperature scan with the model's ground state and spin waves (2 spins and 380 couplings per cell, supercells of some thousands of spins): 9.2 min on 2 vCPUs (AMD EPYC).", "Together these used 2.1 vCPU-hours."]}}